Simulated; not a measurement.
{"material": "amorphous SiO₂/largely crystalline HfO₂ with an oxide layer of 50% P and 50% Tc", "family": "dipole layers between amorphous silica and largely crystalline hafnia", "design": {"dopant": "P", "codopant": "Tc", "share": 50}, "added_cations_1e14_per_cm2": {"P": 3.63, "Tc": 3.63}, "method": "Learned potentials made this structure. NEP89 quenched the two films, and PET-MAD relaxed them, and then, with every mass set to 25 u, melted the middle of the stack at 5000 K, held it at 3200 K for 4.5 ps, cooled it to 1400 K in 9 ps and then to 100 K, and relaxed it. r²SCAN at 500 eV (PAW, Γ point, dipole correction) then relaxed it for up to 12 steps, towards 0.12 eV/Å. Atoms tagged 0 stayed where the potentials put them, and those tagged 2 moved as one body. The undoped stacks' and crystalline oxides' values were calculated beforehand in the DFT code, with the same PAW files. A threshold shift is the vacuum step of a blank, which is the same stack with a layer of HfO₂, less this stack's. In trials with P alone, no chain of bonds joined the silica to the hafnia in 3 of 16 cells. The shift of such a cell is that of two separate faces with the oxide between them, and not of a bonded gate stack. In trials with Tc alone, no chain of bonds joined the silica to the hafnia in 8 of 11 cells. The shift of such a cell is that of two separate faces with the oxide between them, and not of a bonded gate stack.", "check_against_measurements": "This method missed its check: for six elements, differences between mean shifts were 0.32 V off, where 0.25 was allowed and predicting no change gives 0.44. That supports a large change's direction, and not its size. The other quantities are unchecked. No measured shift was compared for P. No measured shift was compared for Tc.", "limits": "There is no silicon channel, gate metal or fixed charge, and the layer was put at the interface by hand. The potentials have no explicit long-range electrostatics. PET-MAD's energies favour large dipoles more than r²SCAN's do, so it probably exaggerates differences between layers. The slab's free faces can set its gap. The melt's height is fixed by an assumed volume for each oxide, which the added thickness mostly repeats.", "note": "This is one small glass. Its step scatters from glass to glass by 0.6 to 1.2 V, depending on the layer, so only the mean of many is a prediction. A state's shares are as the DFT code divides it among the atoms, and another division would give other shares.", "zero_of_the_shifts": "The blank only adds HfO₂ to HfO₂, which should shift nothing, yet its vacuum step lies 0.26 ± 0.05 V from that of the stack with no layer, for an unknown cause. So the zero of these shifts is unsure by about that much, and those from the blank were mostly more negative than the measured ones.", "left_out_of_the_mean_because": "the gap was under 0.2 eV", "r2SCAN": {"vacuum_step_hafnia_less_silica_eV": 0.587, "slab_gap_eV": 0.049, "highest_filled_state_shares": {"O": 0.96, "Si": 0.0, "Hf": 0.04, "P": 0.0, "Tc": 0.0}, "lowest_empty_state_shares": {"O": 0.49, "Si": 0.02, "Hf": 0.0, "P": 0.0, "Tc": 0.49}, "threshold_shift_V": -1.553, "largest_force_left_eV_per_angstrom": 0.358, "dopants": {"P": {"effective_coordination_number": 3.95, "oxygen_bond_angstrom": 1.533, "share_of_its_oxygens_on_Si": 0.5, "share_of_its_oxygens_on_Hf": 0.5}, "Tc": {"effective_coordination_number": 4.03, "oxygen_bond_angstrom": 1.729, "share_of_its_oxygens_on_Si": 0.12, "share_of_its_oxygens_on_Hf": 0.53}}, "Si_O_Si_bridges": 43, "oxygens_on_one_Si": 12, "O_O_bonds": 0}, "structure_from_the_learned_potentials": {"cell_angstrom": [10.5, 10.5, 31.0], "elements": "O Si Si Si O O O Si O O O O O O O Si O O Si Si O O Si O O Si O O Si O Si O Si O Si O O O Si O O O O O Si Si O O O Si O O O O Si O O Si O O O O O Si O Si O Si Si Si O O O O Hf O O O Hf Hf O Hf O Hf Hf O O Hf O O O O Hf O O O O Hf Hf O O O Hf O O Hf O O O O Hf O Hf Hf O O Hf Hf Hf O O O O O O O O O Hf O O Hf Hf Hf Hf O O O O Hf O O O O P O O O O P Tc O P O O O O P O O O O Tc O O O O O O O Tc O O O Tc O", "tags": "00010101100101010011101101110001011110000001000010010101011110101100010112121211111222221212111212222222112122211212121121221211112122121122211111111111111111111111111111111111", "positions_angstrom": [[7.743, 0.365, 5.474], [9.655, 6.299, 8.092], [7.18, 1.645, 6.349], [7.892, 6.561, 10.807], [1.966, 5.513, 5.676], [2.416, 3.394, 9.563], [10.245, 7.582, 7.307], [2.991, 9.754, 10.067], [0.357, 2.342, 10.722], [6.762, 8.245, 5.279], [7.498, 1.3, 7.927], [8.679, 1.52, 11.927], [8.402, 5.485, 7.442], [6.336, 9.976, 12.382], [0.429, 5.288, 8.014], [9.989, 2.591, 12.06], [3.124, 0.401, 6.7], [3.268, 7.054, 7.438], [9.434, 5.448, 13.222], [3.714, 3.908, 13.317], [6.728, 5.403, 10.809], [9.973, 4.476, 5.722], [5.16, 5.712, 11.21], [4.972, 6.868, 12.369], [5.882, 6.712, 7.267], [1.754, 6.4, 14.018], [6.933, 7.901, 10.74], [7.088, 10.256, 10.049], [1.796, 0.036, 7.57], [5.55, 1.588, 6.149], [4.544, 6.226, 8.025], [2.689, 0.831, 10.39], [3.195, 3.532, 8.116], [9.012, 6.611, 9.586], [1.834, 1.502, 13.704], [0.366, 2.055, 13.29], [2.584, 4.961, 13.673], [1.057, 1.199, 8.464], [6.973, 10.341, 8.476], [4.412, 6.795, 5.14], [4.245, 4.676, 7.642], [9.366, 8.758, 5.288], [4.045, 2.17, 8.225], [4.5, 4.375, 11.931], [7.913, 9.271, 5.868], [8.308, 4.665, 6.045], [7.144, 5.593, 5.241], [2.264, 9.379, 8.616], [1.745, 1.348, 15.287], [2.872, 6.86, 5.86], [5.365, 10.351, 8.118], [4.564, 6.209, 9.702], [7.734, 9.245, 7.517], [4.571, 9.364, 10.383], [6.051, 6.814, 5.655], [3.024, 2.427, 13.117], [7.751, 3.126, 6.019], [6.102, 9.254, 10.901], [8.865, 5.368, 14.719], [2.203, 8.892, 11.202], [4.288, 4.884, 16.87], [1.903, 3.441, 7.104], [7.68, 0.823, 14.428], [0.908, 4.65, 6.582], [3.168, 7.063, 14.645], [4.592, 7.344, 13.953], [0.64, 10.018, 6.599], [0.274, 8.526, 6.108], [4.538, 0.976, 7.267], [1.639, 1.967, 9.801], [1.712, 7.989, 5.47], [0.474, 5.846, 13.108], [2.233, 0.497, 21.985], [2.226, 5.801, 24.039], [2.029, 0.765, 19.689], [10.199, 2.305, 23.832], [6.876, 6.649, 21.566], [2.227, 9.301, 24.042], [2.838, 8.835, 21.802], [8.344, 5.784, 20.534], [3.748, 2.453, 17.416], [5.062, 5.882, 21.522], [4.813, 5.755, 19.539], [3.692, 9.3, 25.439], [6.357, 0.557, 24.337], [7.472, 2.308, 24.04], [4.944, 5.806, 23.855], [6.357, 7.555, 24.338], [3.351, 2.242, 20.018], [4.987, 0.554, 25.812], [0.444, 9.77, 20.096], [7.802, 4.057, 25.856], [3.225, 8.362, 18.501], [10.356, 5.405, 20.269], [8.493, 3.674, 20.669], [7.469, 9.306, 24.042], [0.924, 1.788, 18.214], [3.692, 2.299, 25.439], [8.949, 2.305, 25.42], [10.241, 7.555, 25.787], [7.801, 0.558, 25.855], [10.198, 5.804, 23.832], [3.691, 5.8, 25.437], [4.944, 9.305, 23.856], [7.815, 5.829, 18.76], [7.71, 0.497, 17.725], [2.544, 7.549, 25.856], [3.404, 4.54, 21.3], [2.544, 4.05, 25.855], [4.988, 7.551, 25.812], [1.112, 0.55, 24.32], [9.782, 7.002, 17.169], [8.37, 5.475, 16.74], [1.112, 4.05, 24.317], [9.512, 4.031, 17.612], [2.544, 0.55, 25.86], [2.443, 2.649, 21.819], [8.949, 5.804, 25.42], [0.81, 0.398, 16.703], [9.226, 7.76, 21.084], [10.242, 4.052, 25.788], [4.289, 7.608, 22.071], [10.24, 0.555, 25.788], [4.988, 4.054, 25.814], [7.773, 1.691, 19.347], [4.945, 2.307, 23.856], [2.58, 7.313, 20.086], [1.746, 7.403, 17.581], [1.62, 5.795, 21.088], [1.338, 7.524, 22.21], [2.227, 2.299, 24.042], [0.109, 3.542, 19.141], [1.112, 7.551, 24.318], [8.948, 9.304, 25.42], [3.859, 4.169, 18.899], [7.471, 5.805, 24.04], [5.57, 8.374, 14.862], [6.254, 4.006, 21.91], [7.802, 7.555, 25.854], [6.357, 4.056, 24.338], [10.197, 9.305, 23.832], [0.831, 2.207, 20.66], [8.29, 9.505, 19.132], [1.194, 4.133, 22.28], [6.079, 8.234, 16.344], [7.033, 7.102, 16.507], [3.402, 9.696, 20.064], [4.849, 8.141, 17.29], [4.256, 0.3, 15.713], [0.588, 7.476, 16.571], [9.305, 9.381, 20.548], [9.356, 0.665, 16.827], [5.241, 4.765, 15.668], [5.205, 0.277, 18.37], [9.056, 9.468, 13.016], [0.498, 8.939, 16.089], [8.613, 6.488, 12.238], [2.392, 9.043, 12.758], [1.428, 8.025, 13.308], [5.352, 5.95, 14.698], [5.713, 3.191, 19.479], [6.812, 9.558, 16.624], [4.862, 1.211, 16.979], [6.488, 1.392, 21.636], [4.704, 3.634, 14.655], [1.892, 4.522, 19.094], [9.328, 4.0, 12.364], [8.757, 10.454, 21.693], [1.918, 10.488, 13.06], [3.844, 8.902, 13.158], [6.899, 2.716, 20.661], [6.628, 4.411, 16.18], [6.46, 1.827, 16.621], [2.257, 10.09, 17.906], [7.941, 0.2, 12.917], [0.918, 6.477, 15.452]]}, "structure_after_r2SCAN": {"cell_angstrom": [10.5, 10.5, 31.0], "elements": "O Si Si Si O O O Si O O O O O O O Si O O Si Si O O Si O O Si O O Si O Si O Si O Si O O O Si O O O O O Si Si O O O Si O O O O Si O O Si O O O O O Si O Si O Si Si Si O O O O Hf O O O Hf Hf O Hf O Hf Hf O O Hf O O O O Hf O O O O Hf Hf O O O Hf O O Hf O O O O Hf O Hf Hf O O Hf Hf Hf O O O O O O O O O Hf O O Hf Hf Hf Hf O O O O Hf O O O O P O O O O P Tc O P O O O O P O O O O Tc O O O O O O O Tc O O O Tc O", "tags": "00010101100101010011101101110001011110000001000010010101011110101100010112121211111222221212111212222222112122211212121121221211112122121122211111111111111111111111111111111111", "positions_angstrom": [[7.743, 0.365, 5.474], [9.655, 6.299, 8.092], [7.18, 1.645, 6.349], [7.918, 6.516, 10.781], [1.966, 5.513, 5.676], [2.429, 3.38, 9.564], [10.245, 7.582, 7.307], [3.021, 9.716, 10.04], [0.396, 2.271, 10.705], [6.762, 8.245, 5.279], [7.498, 1.3, 7.927], [8.785, 1.315, 11.893], [8.402, 5.485, 7.442], [6.331, 9.938, 12.36], [0.429, 5.288, 8.014], [10.036, 2.476, 12.042], [3.124, 0.401, 6.7], [3.268, 7.054, 7.438], [9.477, 5.294, 13.123], [3.788, 3.748, 13.11], [6.763, 5.364, 10.676], [9.973, 4.476, 5.722], [5.198, 5.628, 11.099], [4.978, 6.787, 12.22], [5.882, 6.712, 7.267], [1.798, 6.207, 13.84], [6.985, 7.874, 10.758], [7.095, 10.22, 10.042], [1.796, 0.036, 7.57], [5.55, 1.588, 6.149], [4.544, 6.226, 8.025], [2.734, 0.794, 10.361], [3.195, 3.532, 8.116], [9.038, 6.617, 9.574], [1.936, 1.386, 13.551], [0.452, 1.992, 13.26], [2.656, 4.794, 13.467], [1.057, 1.199, 8.464], [6.973, 10.341, 8.476], [4.412, 6.795, 5.14], [4.245, 4.676, 7.642], [9.366, 8.758, 5.288], [4.045, 2.17, 8.225], [4.579, 4.25, 11.742], [7.913, 9.271, 5.868], [8.308, 4.665, 6.045], [7.144, 5.593, 5.241], [2.264, 9.379, 8.616], [2.023, 1.247, 15.123], [2.872, 6.86, 5.86], [5.365, 10.351, 8.118], [4.568, 6.21, 9.663], [7.734, 9.245, 7.517], [4.597, 9.309, 10.341], [6.051, 6.814, 5.655], [3.097, 2.273, 12.854], [7.751, 3.126, 6.019], [6.113, 9.201, 10.88], [8.954, 5.187, 14.616], [2.222, 8.799, 11.107], [4.304, 4.737, 16.573], [1.903, 3.441, 7.104], [7.596, 0.922, 14.338], [0.908, 4.65, 6.582], [3.211, 6.888, 14.482], [4.637, 7.183, 13.808], [0.64, 10.018, 6.599], [0.274, 8.526, 6.108], [4.538, 0.976, 7.267], [1.681, 1.937, 9.794], [1.712, 7.989, 5.47], [0.524, 5.638, 12.908], [2.498, 0.297, 21.598], [2.465, 5.6, 23.593], [2.232, 0.544, 19.328], [10.438, 2.105, 23.386], [7.009, 6.638, 21.299], [2.466, 9.101, 23.596], [3.021, 8.666, 21.437], [8.459, 5.472, 20.466], [3.93, 2.286, 17.069], [5.24, 5.775, 21.114], [5.074, 5.507, 19.139], [3.931, 9.099, 24.993], [6.596, 0.356, 23.891], [7.711, 2.107, 23.594], [5.183, 5.605, 23.409], [6.596, 7.354, 23.892], [3.591, 1.998, 19.614], [5.226, 0.353, 25.366], [0.739, 9.448, 19.852], [8.041, 3.856, 25.41], [3.381, 8.118, 18.161], [10.491, 5.251, 19.986], [8.894, 3.348, 20.266], [7.708, 9.106, 23.596], [0.954, 1.481, 17.923], [3.931, 2.099, 24.993], [9.188, 2.104, 24.974], [10.48, 7.355, 25.341], [8.04, 0.357, 25.409], [10.436, 5.604, 23.386], [3.93, 5.599, 24.991], [5.183, 9.105, 23.41], [7.979, 5.554, 18.665], [8.01, 0.266, 17.315], [2.783, 7.349, 25.41], [3.717, 4.282, 20.914], [2.783, 3.85, 25.409], [5.226, 7.351, 25.366], [1.351, 0.35, 23.874], [9.86, 6.796, 16.991], [8.462, 5.252, 16.64], [1.351, 3.849, 23.871], [9.643, 3.789, 17.354], [2.783, 0.349, 25.414], [2.724, 2.434, 21.432], [9.188, 5.603, 24.974], [0.987, 0.188, 16.39], [9.361, 7.543, 20.779], [10.481, 3.851, 25.342], [4.442, 7.437, 21.722], [10.478, 0.354, 25.342], [5.226, 3.853, 25.367], [8.124, 1.434, 18.97], [5.184, 2.106, 23.41], [2.877, 6.994, 19.706], [1.828, 7.185, 17.339], [1.794, 5.59, 20.72], [1.521, 7.351, 21.775], [2.466, 2.098, 23.595], [0.215, 3.329, 18.922], [1.35, 7.35, 23.871], [9.187, 9.104, 24.974], [4.007, 3.953, 18.615], [7.71, 5.605, 23.594], [5.713, 8.193, 14.59], [6.79, 3.986, 21.319], [8.041, 7.354, 25.408], [6.596, 3.855, 23.892], [10.436, 9.104, 23.386], [1.084, 1.958, 20.321], [8.69, 9.274, 18.658], [1.462, 3.911, 21.844], [6.241, 8.047, 16.066], [7.192, 6.924, 16.256], [3.577, 9.455, 19.684], [5.01, 7.944, 16.978], [4.559, 0.214, 15.332], [0.654, 7.262, 16.366], [9.555, 9.122, 20.177], [9.52, 0.469, 16.247], [5.312, 4.598, 15.441], [5.23, 0.017, 18.047], [8.965, 9.384, 13.254], [0.561, 8.707, 15.845], [8.632, 6.372, 12.199], [2.384, 8.909, 12.666], [1.443, 7.84, 13.159], [5.42, 5.787, 14.474], [5.995, 2.96, 19.02], [6.968, 9.385, 16.304], [5.062, 1.04, 16.701], [6.633, 1.295, 21.191], [4.807, 3.462, 14.405], [2.036, 4.292, 18.847], [9.279, 3.843, 12.281], [8.961, 10.259, 21.238], [1.848, 10.341, 12.956], [3.83, 8.801, 13.073], [7.201, 2.502, 20.158], [6.681, 4.241, 15.979], [6.694, 1.684, 16.536], [2.413, 9.854, 17.545], [7.92, 0.129, 12.929], [0.96, 6.237, 15.257]]}, "run_times": ["melt and quench of 2 cells with the learned potential PET-MAD, 64 runs (176 atoms): 3,109 to 8,227 s each on 4 vCPUs (AMD EPYC, Intel Xeon).", "r²SCAN relaxation, 126 runs (176 atoms): 161 to 2,006 s each on 16 vCPUs (AMD EPYC, Intel Xeon).", "HSE06 single point, 3 runs (176 atoms): 823 to 1,023 s each on 16 vCPUs (AMD EPYC)."]}